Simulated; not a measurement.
{"formula": "Cu6TaNbS8", "space_group": "P-4m2", "property": "Raman spectrum", "method": {"name": "harmonic modes at Γ, from force constants, Born charges and Raman tensors by perturbation theory in r²SCAN, with Placzek's formula for a powder's areas at 532 nm and 300 K, off resonance", "program": "The DFT code, with our own scripts for the modes, their symmetries and their areas", "known_error": "In our tests on 40 insulators, half of 110 measured Raman lines were met within 1.4%, and nine in ten within 7%; the line of largest area was the one that is measured strongest in 8 of 10 crystals (whose spectra we took from memory), and no efficiency was set against a measured one."}, "notes": ["Strongest means of largest area. Widths aren't calculated, and a narrow line may stand taller.", "Only a few kinds of bond are examined in naming a mode's motion, so it may also stretch others.", "Polar modes are given at their transverse frequencies, with only the Raman area that is scattered within about 15 cm⁻¹ of those. Their longitudinal and oblique waves scatter at other frequencies, and are left out of the lines, the total and the shares.", "The values leave out spin–orbit coupling.", "The remaining notes are on the crystal's structure and ground state.", "r²SCAN puts Cu's and Ag's filled d levels too high, so such a compound's gap is typically 0.6 to 1.1 eV too narrow, and can close."], "caution": "Some of these results are doubtful; see the notes after them.", "structure": {"cell": {"a": 7.763, "c": 5.489}, "sites": [["Cu", "1a", 0, 0, 0], ["Cu", "1b", 0.5, 0.5, 0], ["Cu", "4i", 0.2495, 0.2495, 0.5], ["Ta", "1c", 0.5, 0.5, 0.5], ["Nb", "1d", 0, 0, 0.5], ["S", "4j", 0.243, 0, 0.2569], ["S", "4k", 0.2574, 0.5, 0.2575]], "relaxed_in": "r²SCAN", "starting_structure": "a calculated one from the Materials Project"}, "values": {"lines_allowed_by_symmetry": 29, "strongest_line_cm-1": 410, "strongest_line_percent_of_area": 24, "strongest_line_efficiency_1e-9_per_cm_per_sr": 810, "total_efficiency_1e-9_per_cm_per_sr": 3300, "lines": [{"frequency_cm-1": 67, "symmetry": "B2", "area_percent_of_strongest": "<1", "kinetic_energy_and_motion": "Cu 42%, Ta 23%, S 21%"}, {"frequency_cm-1": 79, "symmetry": "E", "area_percent_of_strongest": "<1", "kinetic_energy_and_motion": "Cu 85%"}, {"frequency_cm-1": 86, "symmetry": "E", "area_percent_of_strongest": "<1", "kinetic_energy_and_motion": "Cu 90%"}, {"frequency_cm-1": 94, "symmetry": "E", "area_percent_of_strongest": "<1", "kinetic_energy_and_motion": "Cu 77%"}, {"frequency_cm-1": 118, "symmetry": "B2", "area_percent_of_strongest": 19, "kinetic_energy_and_motion": "Cu 77%, Ta 20%"}, {"frequency_cm-1": 119, "symmetry": "E", "area_percent_of_strongest": 47, "kinetic_energy_and_motion": "Cu 68%, Ta 26%"}, {"frequency_cm-1": 126, "symmetry": "B2", "area_percent_of_strongest": 8, "kinetic_energy_and_motion": "Cu 83%"}, {"frequency_cm-1": 146, "symmetry": "E", "area_percent_of_strongest": 3, "kinetic_energy_and_motion": "Cu 32%, Nb 28%, Ta 23%"}, {"frequency_cm-1": 156, "symmetry": "B1", "area_percent_of_strongest": "<1", "kinetic_energy_and_motion": "Cu 78%, S 22%"}, {"frequency_cm-1": 176, "symmetry": "A1", "area_percent_of_strongest": "<1", "kinetic_energy_and_motion": "Cu 92%"}, {"frequency_cm-1": 182, "symmetry": "B2", "area_percent_of_strongest": 1, "kinetic_energy_and_motion": "Cu 70%, Ta 18%"}, {"frequency_cm-1": 192, "symmetry": "E", "area_percent_of_strongest": 11, "kinetic_energy_and_motion": "Cu 59%, Nb 20%, S 18%"}, {"frequency_cm-1": 199, "symmetry": "B2", "area_percent_of_strongest": 4, "kinetic_energy_and_motion": "Cu 59%, Nb 23%, S 18%"}, {"frequency_cm-1": 226, "symmetry": "E", "area_percent_of_strongest": "<1", "kinetic_energy_and_motion": "S 91%"}, {"frequency_cm-1": 230, "symmetry": "E", "area_percent_of_strongest": "<1", "kinetic_energy_and_motion": "S 85%"}, {"frequency_cm-1": 241, "symmetry": "E", "area_percent_of_strongest": "<1", "kinetic_energy_and_motion": "S 81%, Cu 17%"}, {"frequency_cm-1": 241, "symmetry": "B2", "area_percent_of_strongest": "<1", "kinetic_energy_and_motion": "S 81%, Cu 16%"}, {"frequency_cm-1": 245, "symmetry": "B1", "area_percent_of_strongest": "<1", "kinetic_energy_and_motion": "S 78%, Cu 22%"}, {"frequency_cm-1": 251, "symmetry": "A1", "area_percent_of_strongest": "<1", "kinetic_energy_and_motion": "S 93%"}, {"frequency_cm-1": 253, "symmetry": "B2", "area_percent_of_strongest": "<1", "kinetic_energy_and_motion": "S 89%"}, {"frequency_cm-1": 262, "symmetry": "E", "area_percent_of_strongest": "<1", "kinetic_energy_and_motion": "S 95%"}, {"frequency_cm-1": 269, "symmetry": "B1", "area_percent_of_strongest": 56, "kinetic_energy_and_motion": "S 100%"}, {"frequency_cm-1": 269, "symmetry": "A1", "area_percent_of_strongest": 56, "kinetic_energy_and_motion": "S 100%"}, {"frequency_cm-1": 410, "symmetry": "A1", "area_percent_of_strongest": 100, "kinetic_energy_and_motion": "S 99%; stretches Nb–S"}, {"frequency_cm-1": 414, "symmetry": "B2", "area_percent_of_strongest": "<1", "kinetic_energy_and_motion": "S 81%, Ta 17%; stretches Ta–S"}, {"frequency_cm-1": 415, "symmetry": "E", "area_percent_of_strongest": "<1", "kinetic_energy_and_motion": "S 81%, Ta 17%; stretches Ta–S"}, {"frequency_cm-1": 420, "symmetry": "A1", "area_percent_of_strongest": 99, "kinetic_energy_and_motion": "S 100%; stretches Ta–S"}, {"frequency_cm-1": 434, "symmetry": "B2", "area_percent_of_strongest": "<1", "kinetic_energy_and_motion": "S 66%, Nb 32%; stretches Nb–S"}, {"frequency_cm-1": 435, "symmetry": "E", "area_percent_of_strongest": "<1", "kinetic_energy_and_motion": "S 66%, Nb 32%; stretches Nb–S"}], "optical_modes_by_where_symmetry_allows_them": {"Raman": "5A1 + 3B1", "Raman and infrared": "9B2 + 12E", "neither Raman nor infrared": "4A2"}, "mean_electronic_permittivity": 5.97}, "ground_state": {"method": "r²SCAN", "program": "dft", "energy_above_hull_meV_per_atom": 0, "magnetic_order": "none"}, "notes_on_the_results": {"notes": ["The line at 420 cm⁻¹ is 99% as strong as the strongest, so a small error could make them change places.", "In the vibration at 410 cm⁻¹, with the largest move of an atom taken as 0.1 Å, the first-order changes of length include +0.10 Å for Nb–S (2.31 Å long) and −0.01 to +0.04 Å for Cu–S (2.35 to 2.36 Å long).", "For the three strongest lines, the sites with at least 15% of the kinetic energy are: S1 (99%) in the A1 line at 410 cm⁻¹; S2 (99%) in the A1 line at 420 cm⁻¹; S2 (52%) and S1 (48%) in the B1 line at 269 cm⁻¹. An element's sites are numbered in the structure's order.", "With a least direct gap of only 1.93 eV in r²SCAN, the Raman strengths are rough, and in our test a gap of 1.2 eV gave ZnO the wrong strongest line. They grow fast as a gap narrows, so any error in the gap shows in them, and a laser of 2.33 eV that is near the real gap, or above it, gives other strengths, by resonance.", "A separate calculation of its harmonic spectrum, by frozen waves, found no imaginary mode at its own wavevectors."]}, "run_times": {"this_property": ["r²SCAN DFPT Γ-point phonons, permittivity and Born charges with their ground state (16 atoms, 48 k-points, further k-points of its own for the field's response): 59 s on 16 vCPUs (AMD EPYC).", "r²SCAN DFPT Raman tensors and χ⁽²⁾ with their ground state (16 atoms, 45 k-points, 150-point k-mesh for the density and further k-points of its own for the field's response): 2.6 min on 16 vCPUs (Intel Xeon).", "Together these used 58 vCPU-minutes."]}}